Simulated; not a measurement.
{"formula": "FeAl2Se4", "space_group": "I-4", "property": "band gap and magnetic moments under pressure", "method": {"name": "r²SCAN, from cells of slightly less and more volume with the shape and atoms relaxed, at 0 K", "program": "dft", "known_error": "In our tests of r²SCAN on nine mostly stiff crystals without moments, the gap's dE/d ln V was on average 1.0 eV from the measured one and its dE/dP 7 meV per GPa, though a soft crystal's error per GPa can be many times that, and those tests say nothing of a magnet's slopes."}, "notes": ["The remaining notes are on the crystal's structure and ground state.", "r²SCAN can choose the wrong magnetic order, or give one to a crystal that really has none."], "caution": "The crystal's structure or ground state is in some doubt; see the notes after the results.", "values": {"gap_slope_with_pressure_meV_per_GPa": null, "gap_slope_with_log_volume_eV": null, "least_direct_gap_slope_with_log_volume_eV": null, "log_moment_slope_with_log_volume": null, "hydrostatic_bulk_modulus_GPa": null}, "structure": {"cell": {"a": 5.661, "c": 10.698}, "sites": [["Fe", "2a", 0, 0, 0], ["Al", "2b", 0, 0, 0.5], ["Al", "2c", 0, 0.5, 0.25], ["Se", "8g", 0.2414, 0.2479, 0.63]], "relaxed_in": "r²SCAN", "starting_structure": "a calculated one from the Alexandria database"}, "ground_state": {"method": "r²SCAN", "program": "dft", "energy_above_hull_meV_per_atom": 13, "band_gap_eV": 0.73, "magnetic_order": "antiferromagnetic"}, "notes_on_the_results": {"notes": ["Under pressure the cell's shape doesn't follow smoothly, so the numbers that follow may be far off, and don't count as results. With 2% less and more volume (steps of 0.02 in ln V), and the shape and atoms relaxed, in the same magnetic order, the pressure changes by +6.55 and −7.09 GPa, which is a bulk modulus of 341 GPa. Each 1% of volume changes a by 0.37% and c by 0.27%. The r²SCAN gap changes by +50 meV when squeezed and by +57 meV when stretched. Those make no single slope. The squeezed side alone gives a dE/d ln V of −2.52 eV and the stretched side 2.86, and neither counts as a result. The least direct gap changes by +58 meV when squeezed and by +49 meV when stretched. Those make no single slope. The squeezed side alone gives a dE/d ln V of −2.91 eV and the stretched side 2.44, and neither counts as a result. The integral of the spin density's size, which is 0.57 μB per atom, changes by −0.21% when squeezed and by −0.12% when stretched, so d ln m/d ln V is 0.02.", "The remaining notes are on the crystal's structure and ground state.", "Without a U, the gap in r²SCAN of a compound with moments on an open d shell can be several times too narrow."]}, "run_times": {"this_property": ["r²SCAN relaxation in a fixed cell, 11 runs (14 atoms, 126 k-points, spin-polarised): from 72 s to 5.2 min (both of those: 4 steps) on 16 vCPUs, summing to 25 min.", "r²SCAN single point with band energies, 3 runs (14 atoms, 126 k-points, spin-polarised): from 44 s (bands at 64 k-points) to 49 s (bands at 59 k-points) on 16 vCPUs, summing to 2.4 min.", "Together these used 7.2 vCPU-hours."]}}